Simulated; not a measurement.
{"formula": "V4SiSe4S4", "space_group": "F-43m", "property": "a calculation that gave no result", "of": {"calculation": "spin-polarised G₀W₀", "settings": {"start": "HSE06"}}, "method": {"name": "spin-polarised G₀W₀, for the crystal as relaxed in r²SCAN", "program": "VASP 6.6.1"}, "notes": ["The remaining notes are on the crystal's structure and ground state.", "r²SCAN can choose the wrong magnetic order, or give one to a crystal that really has none."], "caution": "The crystal's structure or ground state is in some doubt; see the notes after the results.", "structure": {"cell": {"a": 10.074}, "sites": [["V", "16e", 0.3971, 0.3971, 0.3971], ["Si", "4a", 0, 0, 0], ["Se", "16e", 0.1323, 0.1323, 0.1323], ["S", "16e", 0.6234, 0.6234, 0.6234]], "relaxed_in": "r²SCAN", "starting_structure": "a calculated one, made by putting other elements into a structure from the Materials Project or the Crystallography Open Database and relaxing it with the learned potential PET-OMat"}, "ground_state": {"method": "r²SCAN", "program": "our DFT code", "energy_above_hull_meV_per_atom": 25, "magnetic_order": "antiferromagnetic", "kind_of_order_is_decided_in_this_method": false}, "notes_on_the_results": {"notes": ["In so large a cell the basis's effect is found with parallel spins, and with those r²SCAN+U left no gap.", "The remaining notes are on the crystal's structure and ground state.", "The magnetic order is undecided, since the states that were compared may fill their orbitals differently.", "In its magnetic order, a distortion strains the crystal by up to 0.9% and shifts atoms by up to 0.02 Å, which is averaged out in the structure that is given.", "Calculated moments can open a gap as narrow as this crystal's in one that is really a metal, as r²SCAN's do in TaSe₂, though a real gap may also be wider."]}, "run_times": {"this_calculation": ["VASP, ground state for G₀W₀, unfinished (13 atoms, 1 k-point): 12 min on 16 vCPUs (AMD EPYC)."]}}